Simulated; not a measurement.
{"formula": "ZnGeO3", "space_group": "Pmma", "property": "refractive index and optical absorption", "method": {"name": "r²SCAN by independent particles, moved to HSE06's gap, without excitons, local fields, phonons or spin–orbit coupling", "program": "dft", "known_error": "In our tests on 54 crystals with direct gaps over 1.2 eV, it missed the refractive index measured below the gap by 3% on average, while Abbe numbers were about a quarter too high, and absorption near the edge was often only half the measured."}, "notes": ["Local fields would lower the index and the absorption most for light polarised perpendicular to its layers. In our tests on four layered semiconductors, that index less the one within the layers was 0.2 to 0.6 too high, so a large birefringence may be half the real one, and a small one many times too small or of the wrong sign.", "The onsets share the error of HSE06's gap. In our tests on 31 oxides and halides of Zn, Cd, Ga, In, Ge, Sn or Sb, HSE06's gap was nearly always narrower than the measured one, by 0.55 eV on average.", "The remaining notes are on the crystal's structure and ground state.", "The gap of an oxide of Zn, Cd, In or tetravalent Sn in r²SCAN is often half the real one."], "structure": {"cell": {"a": 8.324, "b": 2.991, "c": 4.756}, "sites": [["Zn", "2a", 0, 0, 0], ["Ge", "2f", 0.25, 0.5, 0.4477], ["O", "2e", 0.25, 0, 0.6615], ["O", "4j", 0.0823, 0.5, 0.2317]], "relaxed_in": "r²SCAN", "starting_structure": "a calculated one from the Open Quantum Materials Database"}, "values": {"refractive_index_at_long_wavelengths": 1.83, "electronic_permittivity": 3.33, "refractive_index_at_589_nm": 1.86, "refractive_index_at_589_nm_by_polarisation": {"along a": 1.83, "along b": 1.89, "along c": 1.85}, "birefringence_at_long_wavelengths": 0.06, "birefringence_at_589_nm": 0.063, "abbe_number": 37, "onset_of_direct_absorption_at_1_per_μm_eV": 4.04, "onset_above_band_gap_eV": 1.08, "onset_of_direct_absorption_at_10_per_μm_eV": 5.2, "direct_absorption_at_589_nm_per_μm": 0, "efficiency_of_an_ideal_solar_cell_0.5_μm_thick_by_direct_absorption_percent": 0.7}, "ground_state": {"method": "r²SCAN", "program": "dft", "energy_above_hull_meV_per_atom": 88, "magnetic_order": "none"}, "notes_on_the_results": {"notes": ["Every transition is moved up by 1.31 eV, which makes the least direct gap 2.96 eV, as in HSE06. That is also its band gap.", "The transition across r²SCAN's least direct gap, at Γ, is forbidden or nearly so: its Kane energy 2|p|²/m is under 0.01 eV. The first transition at that point whose mean Kane energy is 1 eV or more lies 1.62 eV higher.", "Direct absorption that is under 1 per μm, but can still matter in a thick piece, begins at the least direct gap of 2.96 eV.", "Some polarisation reaches 1 per μm at 3.73 eV, and at 4.48 eV all of them do, a spread of 0.75 eV. By axis, it is first reached at 4.48 eV along a, 3.73 eV along b and 4.19 eV along c.", "Up to 10 eV, the mean ε₂, smoothed by 0.1 eV, has a peak of 1.6 at 7.3 eV.", "Sunlight (AM1.5G) offers 2.1 mA/cm² above the band gap of 2.96 eV, of which a film 500 nm thick on a mirror, with no reflection at its front, absorbs 0.3. With only the radiative loss of a perfect absorber with that gap, a film's efficiency would be 0.7%.", "The remaining notes are on the crystal's structure and ground state.", "Another structure of this formula, one from the Materials Project in space group R-3, lies 72 meV per atom below the crystal."]}, "run_times": {"this_property": ["HSE06 single point with band energies (10 atoms, 96 k-points, bands at 2 k-points): 14 s on 16 vCPUs (AMD EPYC).", "r²SCAN single point with independent-particle optics (10 atoms, 144 k-points, 72-point k-mesh for the optics, 72 bands, k·p interpolation between the k-points): 27 s on 4 vCPUs (AMD EPYC).", "r²SCAN single point with independent-particle optics (10 atoms, 144 k-points, 1 k-point for the optics, 15 empty bands): 13 s on 4 vCPUs (AMD EPYC).", "Together these used 6.4 vCPU-minutes."]}}